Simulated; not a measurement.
{"series": "Exchange of hydroxide, oxide or water for HSO₄⁻, and a proton, to give M(IV) with 1 × sulfate, at a net charge of +2", "what_changes": "the element M", "about": "These values are gathered from the members' own records, and the series may have further members that aren't given here. A pair of members is compared in the methods that have both. The methods disagree on it if two put it in opposite orders, each by more than any stated margin, and it's otherwise too close to tell if one is within that margin. Signs are counted likewise. A percentage is null where the mean size is within the margin. Agreement between methods doesn't show that they're right.", "quantities": [{"quantity": "log₁₀ K of exchange, with 12 outer waters", "methods_and_checks": ["Single points in def2-TZVPD and SMD water, with any CCSD(T) in a local approximation (DLPNO) and near its basis limit, on B3LYP-D4's structures and vibrations of the lowest forms that a learned potential proposed, at 25 °C. Any CCSD(T) has ωB97M-V's outer waters. All methods share their arrangements, which scatter by about 6 kJ/mol a solute, so small differences between members may be chance. We found too few measured constants of this sort to check it. As a rough guide, this is the check of our binding constants. Against 553 binding constants that were measured, or follow from measured constants, ωB97M-V's values with 12 outer waters were 2.5 powers of ten off on average (50% of their mean size), with a mean error of +1.8.", {"for": ["Ti"], "about": "The local approximation can err more for a metal's oxo ions than for other species. On seven such reactions it was within 0.04 eV of canonical CCSD(T) for four, and off by 1.0, 2.2 and 2.3 powers of ten for the rest, the last being for HMnO₄'s pKa with no outer waters, which it puts at −2.0 against the canonical −4.3 (about 50% off)."}], "members": [{"member": "Ti", "note": "[TiO(H₂O)₅]²⁺ + HSO₄⁻ + H⁺ ⇌ [Ti(SO₄)(H₂O)₅]²⁺ + H₂O. Its record lists a doubt.", "ωB97M-V": -5.5, "PBE0-D3(BJ)": -5.7, "r²SCAN-D4": -2.9}, {"member": "Hf", "note": "[Hf(OH)₂(H₂O)₆]²⁺ + HSO₄⁻ + H⁺ ⇌ [Hf(SO₄)(H₂O)₇]²⁺ + H₂O.", "ωB97M-V": 9.3, "PBE0-D3(BJ)": 8.1, "r²SCAN-D4": 6.6, "CCSD(T)": 9.1}]}, {"quantity": "log₁₀ K of exchange, with no outer waters", "methods_and_checks": ["Single points in def2-TZVPD and SMD water, with any CCSD(T) in a local approximation (DLPNO) and near its basis limit, on B3LYP-D4's structures and vibrations of the lowest forms that a learned potential proposed, at 25 °C. Each species' form was chosen by ωB97M-V, allowing for outer waters, and so needn't be its lowest without them, or in another method. We found too few measured constants of this sort to check it. As a rough guide, this is the check of our binding constants. Against 553 binding constants that were measured, or follow from measured constants, ωB97M-V's values with no outer waters were 9.3 powers of ten off on average (185% of their mean size), with a mean error of +9.3.", {"for": ["Ti"], "about": "The local approximation can err more for a metal's oxo ions than for other species. On seven such reactions it was within 0.04 eV of canonical CCSD(T) for four, and off by 1.0, 2.2 and 2.3 powers of ten for the rest, the last being for HMnO₄'s pKa with no outer waters, which it puts at −2.0 against the canonical −4.3 (about 50% off)."}], "members": [{"member": "Ti", "note": "[TiO(H₂O)₅]²⁺ + HSO₄⁻ + H⁺ ⇌ [Ti(SO₄)(H₂O)₅]²⁺ + H₂O. Its record lists a doubt.", "ωB97M-V": -15.2, "PBE0-D3(BJ)": -11.4, "r²SCAN-D4": -9.7, "LC-ωPBE-D3(BJ)": -13.9}, {"member": "Hf", "note": "[Hf(OH)₂(H₂O)₆]²⁺ + HSO₄⁻ + H⁺ ⇌ [Hf(SO₄)(H₂O)₇]²⁺ + H₂O.", "ωB97M-V": 2.9, "PBE0-D3(BJ)": 6.1, "r²SCAN-D4": 4.1, "LC-ωPBE-D3(BJ)": 6.8, "CCSD(T)": 4.4}]}, {"quantity": "the product's shortest bond from the centre to that ligand, in Å", "methods_and_checks": ["B3LYP-D4 in C-PCM water, with no outer waters. Each species' form was chosen by ωB97M-V, allowing for outer waters, and so needn't be its lowest without them, or in another method."], "members": [{"member": "Ti", "note": "In [Ti(SO₄)(H₂O)₅]²⁺.", "B3LYP-D4": 1.967}, {"member": "Hf", "note": "In [Hf(SO₄)(H₂O)₇]²⁺.", "B3LYP-D4": 2.072}]}]}